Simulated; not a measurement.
{"formula": "PuZrF7", "space_group": "P2_1", "property": "relaxed structure and formation energy", "method": {"name": "r²SCAN+U (U = 1 eV on Pu)", "program": "dft", "known_error": "On 18 oxides and halides of Np and Pu in our tests, each left out of the fit of its elements' energies, it missed measured formation enthalpies by 0.04 eV per atom on average, but, partly against estimated enthalpies, it put some halides 0.05 to 0.27 too low."}, "notes": ["A learned potential took the relaxation's first steps, and DFT finished it. No distortion of lower symmetry was looked for, except any that an order of spins or orbitals brings, so the crystal may be unstable against one.", "The values with spin–orbit coupling rest on a further run, with no atom moved and the spins started along c. All the others leave it out.", "The hull is built from a list of measured and predicted phases of these elements, in the same method. Most of those were relaxed by a learned potential and then loosely by DFT, which in a few left the potential's cell as it was.", "The energies of the metals with a U, and of O₂, F₂ and Cl₂, each have a shift that is fitted to measured formation enthalpies.", "The density takes Pu's mass number as 244.", "A label such as F1 counts that element's sites, in the structure's order.", "The formation energy is relative to Pu's fitted energy, ω-Zr (not its usual form) and F₂'s fitted energy.", "Our list of phases has no other structure of this formula, so none was compared.", "The moments on plutonium are the spins alone, without the orbital moment, which opposes the spin and is usually as large or larger. The real moments on plutonium, and their order, may be quite different, or they may vanish. With five 5f electrons plutonium's real moment is about 1 μB at most, and with six it is zero, so a larger spin here doesn't mean a larger real moment.", "Plutonium has no stable isotope, so this crystal is radioactive.", "The formation energy isn't corrected for spin–orbit coupling.", "In our tests on NpO₂ and PuO₂, the gap in r²SCAN+U was 0.9 to 1.4 eV too narrow (against the measured gaps in McCleskey et al., J. Appl. Phys. 113, 013515, 2013).", "With spin–orbit coupling a gap in r²SCAN+U is usually too narrow, so it needn't be nearer the real one than the gap without.", "r²SCAN+U can choose the wrong magnetic order, or give one to a crystal that really has none."], "caution": "Some of these results are doubtful; see the notes after them.", "structure": {"cell": {"a": 6.252, "b": 5.853, "c": 8.501, "beta": 102.01}, "sites": [["Pu", "2a", 0.1644, 0, 0.1826], ["Zr", "2a", 0.3039, 0.0101, 0.719], ["F", "2a", 0.0662, 0.6826, 0.0218], ["F", "2a", 0.0531, 0.793, 0.7102], ["F", "2a", 0.1057, 0.2826, 0.7181], ["F", "2a", 0.2523, 1.0044, 0.4791], ["F", "2a", 0.3559, 0.0174, 0.9623], ["F", "2a", 0.451, 0.7368, 0.2789], ["F", "2a", 0.4689, 0.2596, 0.2587]], "relaxed_in": "r²SCAN+U (U = 1 eV on Pu)", "before_relaxation": {"source": "a guess, made by putting other elements into another crystal's structure, and relaxing or resizing it with learned potentials", "space_group": "P2_1", "cell": {"a": 6.26, "b": 5.871, "c": 8.459, "beta": 102.42}, "sites": [["Pu", "2a", 0.1594, 0, 0.1904], ["Zr", "2a", 0.3106, 0.005, 0.7243], ["F", "2a", 0.0421, 0.6977, 0.0207], ["F", "2a", 0.0677, 0.7754, 0.7085], ["F", "2a", 0.1021, 0.2708, 0.7062], ["F", "2a", 0.2678, 0.9976, 0.4817], ["F", "2a", 0.3594, 0.0092, 0.9671], ["F", "2a", 0.4462, 0.7341, 0.2652], ["F", "2a", 0.4576, 0.2602, 0.2579]]}}, "values": {"formation_energy_eV_per_atom": -4.089, "energy_above_hull_meV_per_atom": 48, "band_gap_eV": 1.92, "gap_is_direct": true, "least_direct_gap_eV": 1.92, "density_g_per_cm3": 5.11, "volume_Å3_per_atom": 16.91, "magnetic_order": "ferromagnetic", "kind_of_order_is_decided_in_this_method": false, "net_moment_μB_per_formula_unit": 5.0, "band_gap_with_spin_orbit_eV": 1.76, "dimensions_of_bonding": 3, "is_polar": true, "nearest_neighbours_Å": {"Zr–F": 2.0, "Pu–F": 2.28}, "neighbours": {"Pu": "8 F at 2.28 to 2.48 Å", "Zr": "6 F at 2.00 to 2.03 Å [ZrF₆ octahedron, angles 87 to 94°]", "F1": "2 Pu at 2.28 and 2.31 Å (151° apart)", "F2, F3, F4, F5, F6 and F7": "1 Zr at 2.00 to 2.03 Å and 1 Pu at 2.38 to 2.48 Å"}, "lowest_mixture_of_other_formulas": [{"formula": "ZrF4", "space_group": "P2_1/c", "share_of_atoms": 0.556, "formation_energy_eV_per_atom": -4.062, "structure_is_from": "the Materials Project"}, {"formula": "PuF3", "space_group": "P6_3cm", "share_of_atoms": 0.444, "formation_energy_eV_per_atom": -4.229, "structure_is_by_analogy": true}], "energy_above_that_mixture_meV_per_atom": 48}, "notes_on_the_results": {"notes": ["The lowest orders that were compared lie within 1 meV per magnetic atom of each other, so in this method the crystal would order only below about 10 K, if at all, unless other pairs of spins couple more strongly.", "Through its 8 F, Pu shares corners with 2 Pu and 6 Zr. Through its 6 F, Zr shares corners with 6 Pu.", "The magnetic order is undecided, since the lowest states are too close to rank with confidence.", "Occupations of the f shells' natural orbitals, out of 1 for each spin, with U = 1 eV on Pu: Pu, majority 0.99 × 5, 0.04, 0.03 and minority 0.03 × 2, 0.02 × 3, 0.01 × 2. These 5f orbitals are found without spin–orbit coupling, which would mix them, so the real states are combinations of them.", "The electrons with a U may settle in several states, and this is the lowest that a search found in this cell.", "The band gap is direct, at Γ. Both edges of the gap belong to the majority spin."]}, "run_times": {"relaxation_and_ground_state": ["The learned potential PET-OMat, first guess at the structure, which DFT may not use (18 atoms): 10 s on 4 vCPUs (AMD EPYC).", "r²SCAN+U single point, 9 runs (18 atoms, spin-polarised): from 66 s (18 k-points, light settings) to 11 min (36 k-points) on 4 vCPUs (Intel Xeon), summing to 31 min.", "r²SCAN+U single point, 13 runs (spin-polarised): from 41 s (36 atoms, 18 k-points, light settings) to 16 min (36 atoms, 72 k-points) on 16 vCPUs (Intel Xeon), summing to 49 min.", "r²SCAN+U search for the lowest filling of the orbitals, 2 runs (18 atoms, 12 k-points, spin-polarised, light settings): 2.1 to 6.5 min each on 4 vCPUs (Intel Xeon).", "r²SCAN+U relaxation (18 atoms, 36 k-points, spin-polarised, 11 steps): 6.6 min on 16 vCPUs (Intel Xeon).", "r²SCAN+U single point with band energies, 3 runs (18 atoms, spin-polarised): from 58 s (24 k-points, bands at 15 k-points) to 4.6 min (144 k-points, bands at 92 k-points) on 16 vCPUs (Intel Xeon), summing to 9.9 min.", "r²SCAN+U+SOC single point with band energies, 2 runs (18 atoms, 24 k-points): 9.5 min (bands at 15 k-points) and 22 min (with a search for the band edges over many further k-points) on 16 vCPUs (Intel Xeon).", "Together these used 28 vCPU-hours."]}}